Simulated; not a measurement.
{"formula": "NiFeO(PO4)", "space_group": "Pnma", "property": "magnetic ordering temperature, exchange couplings and magnons", "method": {"name": "r²SCAN+U (U = 2.4 eV on Ni and 2.5 eV on Fe) fit to collinear orders' energies, with a classical Monte Carlo", "program": "The DFT code and UppASD 6.0.2", "known_error": "On oxides and fluorides with a U it was mostly too low, and came within a quarter of the measured ordering temperature for 7 of 9 in our first test but only 1 of 11 in a second, where it gave 0.1 to 2 times the measured one, and it was far too high for a ferromagnetic iodide."}, "notes": ["These values belong to the calculated collinear order, which may well not be the real one, and another order would have others.", "The couplings are from the energies of collinear orders, with the relaxed crystal held. 23 runs were made, in cells of up to 64 atoms. The k-meshes have 16 to 36 points.", "The model leaves out anisotropy, which can hold a collinear order against a small gain.", "The Curie–Weiss temperature is much rougher than an ordering temperature, and can have the wrong sign where couplings compete.", "A coupling's neighbours are the number of such pairs that an atom of its first site has, on average.", "With a U the couplings and magnons may still be too strong. Classical spins order too low, which can hide that in the temperature.", "The remaining notes are on the crystal's structure and ground state.", "In our tests on oxides, the gap in r²SCAN with a U missed measured ones by 0.5 eV on average, and was about as often too wide as too narrow.", "r²SCAN+U can choose the wrong magnetic order, or give one to a crystal that really has none."], "caution": "Some of these results are doubtful; see the notes after them.", "structure": {"cell": {"a": 7.203, "b": 6.402, "c": 7.507}, "sites": [["Ni", "4a", 0, 0, 0], ["Fe", "4c", 0.1426, 0.25, 0.2924], ["P", "4c", 0.3699, 0.25, 0.8567], ["O", "4c", 0.0421, 0.25, 0.5268], ["O", "4c", 0.1923, 0.25, 0.9725], ["O", "4c", 0.3976, 0.25, 0.3535], ["O", "8d", 0.1327, 0.5568, 0.235]], "relaxed_in": "r²SCAN+U (U = 2.4 eV on Ni and 2.5 eV on Fe)", "starting_structure": "a measured one from the Crystallography Open Database"}, "values": {"neel_temperature_K": 123, "mean_field_temperature_K": 351, "curie_weiss_temperature_K": -368, "model_keeps_the_order": false, "magnon_bandwidth_meV": null, "mean_spins_with_what_they_induce_μB": {"Ni": 2.0, "Fe": 5.0}, "chief_couplings": [{"pair": "Ni–Fe", "distance_Å": 2.9, "neighbours": 2, "spins": "parallel", "J_meV": 3.1}, {"pair": "Ni–Fe", "distance_Å": 3.41, "neighbours": 2, "spins": "opposed", "J_meV": -14.7}, {"pair": "Ni–Fe", "distance_Å": 5.14, "neighbours": 2, "spins": "opposed", "J_meV": -0.5}, {"pair": "Ni–Fe", "distance_Å": 5.38, "neighbours": 2, "spins": "parallel", "J_meV": 0.09}, {"pair": "Ni–Fe", "distance_Å": 5.64, "neighbours": 2, "spins": "parallel", "J_meV": -0.07}, {"pair": "Ni–Fe", "distance_Å": 5.67, "neighbours": 2, "spins": "opposed", "J_meV": -0.34}, {"pair": "Ni–Ni", "distance_Å": 3.2, "neighbours": 2, "spins": "parallel", "J_meV": 0.8}, {"pair": "Ni–Ni", "distance_Å": 5.2, "neighbours": 4, "spins": "opposed", "J_meV": 0.06}, {"pair": "Ni–Ni", "distance_Å": 6.11, "neighbours": 4, "spins": "opposed", "J_meV": -1.0}, {"pair": "Ni–Ni", "distance_Å": 6.11, "neighbours": 4, "spins": "opposed", "J_meV": 0.1}, {"pair": "Fe–Fe", "distance_Å": 3.66, "neighbours": 2, "spins": "opposed", "J_meV": -38.0}, {"pair": "Fe–Fe", "distance_Å": 4.92, "neighbours": 2, "spins": "parallel", "J_meV": -3.5}, {"pair": "Fe–Fe", "distance_Å": 5.17, "neighbours": 4, "spins": "opposed", "J_meV": -0.08}, {"pair": "Fe–Fe", "distance_Å": 5.81, "neighbours": 2, "spins": "parallel", "J_meV": 0.45}, {"pair": "Fe–Fe", "distance_Å": 6.4, "neighbours": 2, "spins": "parallel", "J_meV": -3.9}]}, "ground_state": {"method": "r²SCAN+U", "program": "dft", "energy_above_hull_meV_per_atom": 0, "magnetic_order": "antiferromagnetic"}, "notes_on_the_results": {"notes": ["They are fitted to E = −Σ J e·e over pairs of unit vectors, so a positive J favours parallel spins. There are 16 couplings, out to 6.4 Å, which take in those of longer bonds. Of the couplings, 1 is too small to tell from none, and taken as none. The fit misses the energies by 0.07 meV per spin, where those energies span 71 meV per spin.", "All of one atom's couplings add up to: Ni +42.4, Fe +99.8 meV. In such a sum each counts as positive where it favours this order. In the model, parallel spins lie 71 meV per spin above this order, with the structure held.", "Cooled in UppASD, the model ends in a spiral or canted state, 0.23 meV per spin below this order. That gain is 0.6% of the cooled state's energy. In that state the Ni–Fe pairs at 3.41 Å that are opposed in this order have a mean cosine of −0.93, and the Fe–Fe pairs at 6.40 Å that are parallel in this order have a mean cosine of +0.10.", "In a classical Monte Carlo (UppASD) the cooled state orders at 123 K, against 351 K in mean field. That state isn't the collinear order that was calculated, but is nearly level with it and has no net moment either, so its temperatures are taken for the crystal's.", "With the same couplings, quantum spins that all had one S would have mean-field and Curie–Weiss temperatures (S + 1)/S times as large as these classical ones. But the model's moments differ in size, and if the real spins do too, no such factor holds."]}, "run_times": {"this_property": ["r²SCAN+U single point, 19 runs (spin-polarised): from 13 s (32 atoms, 36 k-points) to 37 s (64 atoms, 16 k-points) on 16 vCPUs (AMD EPYC), summing to 7.6 min.", "r²SCAN+U single point, 4 runs (32 atoms, 36 k-points, spin-polarised): 36 to 64 s each on 4 vCPUs (AMD EPYC), summing to 3.4 min.", "UppASD, classical Heisenberg Monte Carlo temperature scan with the model's ground state (8 spins and 100 couplings per cell, supercells of some thousands of spins): 23 s on 16 vCPUs (Intel Xeon).", "Together these used 2.3 vCPU-hours."]}}